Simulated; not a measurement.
{"film": "amorphous In–Sn oxide (In:Sn = 5:1)", "defect": "an oxygen vacancy", "method": "Plane-wave PAW DFT in our DFT code, at the one k-point (¼, ¼, ¼) and at the film's own fixed lattice. r²SCAN found the structures, with the middle of a smooth cutoff at 330 eV in the searches and then at 540 eV. HSE06, DD-PBE0 and HISS are single points at those structures, at 510 eV. DD-PBE0 has 1/ε∞ = 0.242 of exact exchange, by the film's calculated ε∞, and HISS is a double range-separated hybrid. An even number of electrons was relaxed without spin, and then tested for a lower magnetic state in r²SCAN, but in the hybrids only at saddles with a narrow gap. \"HSE06, relaxed\" is no single point, but has each structure converged again in HSE06. At each charge DFT relaxed starting structures about the site, and for a full shell that stayed there a learned potential proposed more. The lowest form at the site was taken, which needn't be the lowest in the cell. Where hops were searched, it then settled, step by step, into any lower minimum that it reaches with its electrons kept, either over less than 0.2 eV or, if that minimum is no hop away, by a way no higher than its lowest hop. Values are for the settled form unless they say otherwise. A vacancy lies at that O site of the perfect film which is left over when all O are matched to those by the least movement, so it can move while trapped electrons stay on some of the same metals. An ionised one often settles at another site, and its main level then includes that move. Annealing, which wasn't done, would let an ionised one find lower sites and the glass close up further about it, and so raise its levels. Where no other start held two electrons, some moved metals or an O by 1 to 3 Å to make room for them, and how fast such a form arises is unknown. A formation energy has the Fermi level at the conduction edge, counts O from ½O₂ and H from ½H₂ at rest, and has Kumagai and Oba's correction for a charge's images. A level (q/q′) is the Fermi level at which those charges tie. Levels are counted from the same method's conduction edge in the perfect cell, with its atoms at rest, so a negative one is in the gap and a positive one in the band. A hop moves an O or H by over 1.5 Å to another site, or changes what an H is bonded to. It keeps any trapped electrons at every minimum and saddle on its way, and in r²SCAN has a barrier back of at least 0.15 eV. Its barrier is r²SCAN's highest saddle over the start, with no zero-point energy or correction for images. Where it has several, those within 0.1 eV of that one were tested too, and some lower ones, as where its prefactor is large. Its rate adds the waiting time over any of them that lengthens the wait by a quarter or more in some method. An untested one may still be the slowest. A rate is along that one way, and counts no time in any minimum but the start. A hop's end may fall further. A single hop may be undone, so these aren't the activation energies of diffusion. Rates are from harmonic transition-state theory with quantum modes and no thermal expansion, times Skodje and Truhlar's tunnelling factor for a parabolic barrier. A prefactor is one saddle's rate divided by exp(−barrier/kT), so it includes the zero-point energy, which the barrier leaves out. Every method's rate has r²SCAN's prefactor, in which any other mode within 15 cm⁻¹ of zero counts as 15. A site that has no such form, as one that traps nothing, has no value. A hop is a site's lowest of its sort in r²SCAN, even where the defect would sooner ionise. A site has no value where none of that sort was converged, and may have none where its search suggests a lower one, so those that have one needn't be typical. Nor has it one in a method in which the hop is shallow, with a filled level at its start or a counted saddle over the conduction edge or within 0.3 eV of it. Two sites of a cell that give the same values, as where they lead to one form, count once. Each quantity is over the sites that have it in all the methods shown, and a method that lacks over a fifth of its sites isn't shown. Sites are grouped by the metals about the vacant site, the hydroxyl's O or the hydride, and for a level about the O that was taken out.", "film's_making": "The film is modelled by 6 cubic and periodic cells of 155 atoms, with no surface and no hydrogen of their own. They're fully oxidised (In at +3, Sn at +4), so no cation dopes them, and they have no carriers. A learned potential cooled each from a melt, at 30 K/ps from 1,900 to 700 K, at no pressure. Its cations began mixed at random, and cells so small can't show whether they would separate. 3 more of this film's cells were dropped for beginning to crystallise. r²SCAN relaxed the cells to zero pressure, though a cube keeps a shear stress, mostly of 1 to 2 GPa, and aged them: it put a vacancy (neutral, and +2) or a proton at each O, or a hydride beside each metal atom, relaxed, undid that and relaxed again, and kept forms that were over 0.04 eV lower with no O–O or metal–metal bond. A wider search can still find lower ones. A sputtered or ALD film isn't made so, and its structure may differ.", "known_errors": {"levels": "A random sample of defects was repeated, across some tens of amorphous oxides of In or Sn with various other cations. At the same structures, 34 r²SCAN levels differed in VASP by 0.03 eV, and 70 formation energies by 0.05 (root mean squares; 2 and 4% of the gap). From each method's conduction edge, 136 levels lay on average 0.53 eV higher in r²SCAN than in the RPA with G₀W₀'s edge, and 0.38 higher in HSE06 (20 and 14% of G₀W₀'s gap). DD-PBE0's and HISS's differed from the RPA's by 2 and 4% of it (root mean squares), though their gaps are 19 and 23% wider. None of those was a one-electron level, or that of a hydroxyl's own search. The following tests are of the same methods in amorphous In–Ga–Zn oxides, and not in this film. At 34 sites r²SCAN's search was repeated with twice the effort and another seed. Of their 60 forms, 49 kept their energy within 0.05 eV. Seven came out lower, by up to 0.4 eV (about 30% of r²SCAN's gap), and four higher, by up to 0.75. Forms in five compositions were relaxed again in cells eight times as large, in r²SCAN at the lower cutoff and with no new search. Some bare vacancies then gave their electrons to the band, and fell by 0.4 to 1.5 eV (30% of r²SCAN's gap or more), so the small cell can hold forms that a film wouldn't. They were all three neutral ones whose filled level lay within 0.3 eV of the conduction edge, three of 13 from there to 0.7, and seven of nine at +1 within 0.6, but none of 13 deeper forms. With electrons kept at the defect, 39 levels moved by 0.05 eV (root mean square; 4% of that gap), and 81 formation energies by 0.06, but 20 others, in which more than five atoms move over 0.5 Å, by 0.18 (15%). Where the ionised vacancy barely stays at its site, how far it settles depends on the search. ", "hops": "A random sample of defects was repeated, across some tens of amorphous oxides of In or Sn with various other cations. At the same structures, 55 r²SCAN barriers differed in VASP by 0.04 eV (root mean square; 5% of their mean). Against the RPA at the same structures, 227 barriers differed by 14% of their mean in r²SCAN, 8% in HSE06, 7% in DD-PBE0 and 18% in HISS (root mean squares). On average r²SCAN's were 7% lower, and HISS's 7% higher. The following tests are of the same methods in amorphous In–Ga–Zn oxides, and not in this film. At 34 sites r²SCAN's search was repeated with twice the effort and another seed. Of their 50 lowest barriers, 37 stayed within 0.05 eV. The rest moved by a median of 24%, and three several-fold, mostly as the defect began in another form. At the full cutoff and with opposite finite differences, 12 hops' r²SCAN prefactors moved by 0.08 of a decade (root mean square; 20%), but the harmonic approximation itself wasn't tested. Converged again in cells eight times as large, in r²SCAN at the lower cutoff, 61 barriers moved by 0.10 eV (root mean square; 12% of their mean), and most where the defect rearranges the film widely. Nine more had saddles whose filled level lay over r²SCAN's conduction edge or within 0.3 eV of it, and at least four of those ionised. Even with their electrons kept at the defect, the nine fell by 25% on average (17% in HSE06 at those structures), and two by over 75%. "}, "lab_check": {"levels": "Nothing that this method gives for defects in this film has been checked against measurements. Against six measured amorphous oxides with Sn or Mg, HSE06's gaps were on average 31% too narrow, and HISS's and DD-PBE0's 12 and 15% off (root mean squares). What follows is of the same method in oxides of In, Ga and Zn alone. We found no measured thermodynamic level or formation energy of this defect in an amorphous film, so those and their trends with composition are unchecked. In crystalline ZnO, each method makes the vacancy deep, with no stable +1 charge, as is observed. Its filled level's depth there was 32% (1.0 eV) less than its absorption peak's energy in HSE06, which misses our bar of 0.8 eV, and 9 to 11% less in DD-PBE0 and HISS. With no bar set, 53 neutral vacancies' filled levels in amorphous InGaZnO₄ were compared with the mean optical depths of states in two sorts of transistor, which were put down to vacancies only by comparison with DFT. On average HSE06's were 17 and 31% too shallow, DD-PBE0's 36 and 13% too deep, and HISS's within 15%. HSE06's gap of amorphous InGaZnO₄ is 21% under measured ones, and DD-PBE0's and HISS's are 8 to 9% over.", "hops": "Nothing that this method gives for defects in this film has been checked against measurements. Against six measured amorphous oxides with Sn or Mg, HSE06's gaps were on average 31% too narrow, and HISS's and DD-PBE0's 12 and 15% off (root mean squares). What follows is of the same method in oxides of In, Ga and Zn alone. We found no measured barrier or rate that is known to be this defect's, so these values are unchecked. Models of films' anneals and transistors' drift that were built on like calculations have missed their tests against measurements."}, "density_g/cm³": 6.92, "sites": "24 in 6 cells, each chosen at random, apart from its cell's others", "of_which_are_in_a_lower_form_of_their_cell,_to_which_the_defect_led,_and_needn't_be_typical": 1, "mean_gap_eV": {"r²SCAN": 0.95, "HSE06": 1.9, "DD-PBE0": 2.51, "HISS": 2.85, "HSE06, relaxed": 1.98}, "sites_that_trap_no_further_electrons_in_r²SCAN,_which_alone_searched_them": 6, "other_sites_by_their_stable_charge_at_the_conduction_edge,_before_any_hop": {"r²SCAN": {"+2": 18}, "HSE06": {"+2": 18}, "DD-PBE0": {"+2": 18}, "HISS": {"+2": 17, "0": 1}, "HSE06, relaxed": {"+2": 15}}, "sites_whose_lowest_way_out_found_in_r²SCAN_is_to_ionise,_by_charge": {"0": 18}, "the level (+2/0) from the conduction edge, in eV": {"sites": 15, "mean": {"r²SCAN": 0.87, "HSE06": 0.77, "DD-PBE0": 0.5, "HISS": 0.49, "HSE06, relaxed": 0.73}, "standard_deviation": {"r²SCAN": 0.45, "HSE06": 0.46, "DD-PBE0": 0.46, "HISS": 0.5, "HSE06, relaxed": 0.45}, "least": {"r²SCAN": 0.43, "HSE06": 0.3, "DD-PBE0": 0.02, "HISS": -0.08, "HSE06, relaxed": 0.27}, "most": {"r²SCAN": 2.21, "HSE06": 2.11, "DD-PBE0": 1.83, "HISS": 1.91, "HSE06, relaxed": 2.06}, "HSE06's_mean_by_the_metals": {"In2Sn": "0.66 at 5 sites", "In4": "0.74 at 5 sites"}, "note": "It leaves out the 6 at which r²SCAN traps nothing, which probably lowers it. At 4 of the film's sites the form at charge 0 lies over 1 eV above another trap that its search found, and such sites raise the mean. At 9 of those 15 sites it rests on a form that is shallow in r²SCAN, with a filled level over the conduction edge or within 0.3 eV of it, and half or more of such forms ionised in a larger cell of an In–Ga–Zn oxide."}, "the level (+2/0) from the conduction edge once each charge has made the most downhill of its lowest few hops, if any, in eV": {"sites": 17, "mean": {"r²SCAN": 1.12, "HSE06": 1.01, "DD-PBE0": 0.74, "HISS": 0.72, "HSE06, relaxed": 0.97}, "standard_deviation": {"r²SCAN": 0.39, "HSE06": 0.39, "DD-PBE0": 0.39, "HISS": 0.42, "HSE06, relaxed": 0.38}, "least": {"r²SCAN": 0.69, "HSE06": 0.56, "DD-PBE0": 0.29, "HISS": 0.24, "HSE06, relaxed": 0.52}, "most": {"r²SCAN": 2.21, "HSE06": 2.11, "DD-PBE0": 1.83, "HISS": 1.91, "HSE06, relaxed": 2.06}, "HSE06's_mean_by_the_metals": {"In2Sn": "0.82 at 6 sites", "In3Sn": "1.28 at 3 sites", "In4": "1.20 at 5 sites"}, "note": "It leaves out the 6 at which r²SCAN traps nothing, which probably lowers it. At 4 of the film's sites the form at charge 0 lies over 1 eV above another trap that its search found, and such sites raise the mean. At 11 of those 17 sites it rests on a form that is shallow in r²SCAN, with a filled level over the conduction edge or within 0.3 eV of it, and half or more of such forms ionised in a larger cell of an In–Ga–Zn oxide."}, "the level (+2/0) from the conduction edge with both charges at the chosen site, before any settling elsewhere, in eV": {"sites": 18, "mean": {"r²SCAN": 0.74, "HSE06": 0.64, "DD-PBE0": 0.36, "HISS": 0.35}, "standard_deviation": {"r²SCAN": 0.52, "HSE06": 0.52, "DD-PBE0": 0.52, "HISS": 0.56}, "least": {"r²SCAN": -0.32, "HSE06": -0.26, "DD-PBE0": -0.55, "HISS": -0.47}, "most": {"r²SCAN": 2.01, "HSE06": 1.96, "DD-PBE0": 1.68, "HISS": 1.83}, "HSE06's_mean_by_the_metals": {"In2Sn": "0.50 at 6 sites", "In3Sn": "1.08 at 4 sites", "In4": "0.74 at 5 sites"}, "note": "It leaves out the 6 at which r²SCAN traps nothing, which probably lowers it. At 4 of the film's sites the form at charge 0 lies over 1 eV above another trap that its search found, and such sites raise the mean. At 11 of those 18 sites it rests on a form that is shallow in r²SCAN, with a filled level over the conduction edge or within 0.3 eV of it, and half or more of such forms ionised in a larger cell of an In–Ga–Zn oxide."}, "the formation energy at charge +2, in eV": {"sites": 20, "mean": {"r²SCAN": 1.54, "HSE06": 1.56, "DD-PBE0": 2.11, "HISS": 2.65, "HSE06, relaxed": 1.62}, "standard_deviation": {"r²SCAN": 0.66, "HSE06": 0.68, "DD-PBE0": 0.68, "HISS": 0.74, "HSE06, relaxed": 0.67}, "least": {"r²SCAN": 0.21, "HSE06": 0.21, "DD-PBE0": 0.77, "HISS": 1.29, "HSE06, relaxed": 0.2}, "most": {"r²SCAN": 2.53, "HSE06": 2.54, "DD-PBE0": 3.1, "HISS": 3.7, "HSE06, relaxed": 2.6}, "HSE06's_mean_by_the_metals": {"In2Sn": "1.63 at 4 sites", "In3Sn": "1.30 at 5 sites", "In4": "1.56 at 10 sites"}}, "the formation energy at charge 0, in eV": {"sites": 17, "mean": {"r²SCAN": 3.51, "HSE06": 3.31, "DD-PBE0": 3.31, "HISS": 3.82, "HSE06, relaxed": 3.29}, "standard_deviation": {"r²SCAN": 0.83, "HSE06": 0.79, "DD-PBE0": 0.79, "HISS": 0.82, "HSE06, relaxed": 0.79}, "least": {"r²SCAN": 2.2, "HSE06": 1.91, "DD-PBE0": 1.92, "HISS": 2.25, "HSE06, relaxed": 1.89}, "most": {"r²SCAN": 5.82, "HSE06": 5.44, "DD-PBE0": 5.45, "HISS": 5.91, "HSE06, relaxed": 5.44}, "HSE06's_mean_by_the_metals": {"In2Sn": "3.02 at 5 sites", "In3Sn": "3.48 at 4 sites", "In4": "3.47 at 5 sites"}, "note": "At 4 of the film's sites the form at charge 0 lies over 1 eV above another trap that its search found, and such sites raise the mean. At 11 of those 17 sites it rests on a form that is shallow in r²SCAN, with a filled level over the conduction edge or within 0.3 eV of it, and half or more of such forms ionised in a larger cell of an In–Ga–Zn oxide."}, "the trapped electrons' Kohn–Sham level, where it's the highest filled one, at charge 0, from the conduction edge, in eV": {"sites": 17, "mean": {"r²SCAN": -0.21, "HSE06": -0.64, "DD-PBE0": -1.23, "HISS": -1.1, "HSE06, relaxed": -0.8}, "standard_deviation": {"r²SCAN": 0.18, "HSE06": 0.24, "DD-PBE0": 0.25, "HISS": 0.32, "HSE06, relaxed": 0.17}, "least": {"r²SCAN": -0.48, "HSE06": -1.01, "DD-PBE0": -1.6, "HISS": -1.57, "HSE06, relaxed": -1.13}, "most": {"r²SCAN": 0.1, "HSE06": -0.19, "DD-PBE0": -0.75, "HISS": -0.46, "HSE06, relaxed": -0.56}, "HSE06's_mean_by_the_metals": {"In2Sn": "-0.78 at 5 sites", "In3Sn": "-0.80 at 4 sites", "In4": "-0.41 at 5 sites"}, "note": "It leaves out any site whose level is buried in the valence band in one of these methods, and so may be too shallow. At 11 of those 17 sites it rests on a form that is shallow in r²SCAN, with a filled level over the conduction edge or within 0.3 eV of it, and half or more of such forms ionised in a larger cell of an In–Ga–Zn oxide."}, "the barrier of the lowest hop found at charge +2 (the vacancy moves), in eV": {"sites": 19, "mean": {"r²SCAN": 0.67, "HSE06": 0.7, "DD-PBE0": 0.7, "HISS": 0.76, "HSE06, relaxed": 0.71}, "standard_deviation": {"r²SCAN": 0.37, "HSE06": 0.42, "DD-PBE0": 0.41, "HISS": 0.49, "HSE06, relaxed": 0.42}, "least": {"r²SCAN": 0.29, "HSE06": 0.24, "DD-PBE0": 0.25, "HISS": 0.17, "HSE06, relaxed": 0.27}, "most": {"r²SCAN": 1.82, "HSE06": 2.08, "DD-PBE0": 2.06, "HISS": 2.4, "HSE06, relaxed": 2.1}, "HSE06's_mean_by_the_metals": {"In2Sn": "0.93 at 4 sites", "In3Sn": "0.56 at 4 sites", "In4": "0.71 at 10 sites"}}, "log10 of the rate per second of the lowest hop found at charge +2 (the vacancy moves), at 100 °C": {"sites": 19, "mean": {"r²SCAN": 3.7, "HSE06": 3.3, "DD-PBE0": 3.3, "HISS": 2.4, "HSE06, relaxed": 3.1}, "standard_deviation": {"r²SCAN": 4.6, "HSE06": 5.0, "DD-PBE0": 5.0, "HISS": 6.0, "HSE06, relaxed": 5.1}}, "log10 of the rate per second of the lowest hop found at charge +2 (the vacancy moves), at 250 °C": {"sites": 19, "mean": {"r²SCAN": 6.3, "HSE06": 6.0, "DD-PBE0": 6.0, "HISS": 5.3, "HSE06, relaxed": 5.9}, "standard_deviation": {"r²SCAN": 3.2, "HSE06": 3.5, "DD-PBE0": 3.4, "HISS": 4.1, "HSE06, relaxed": 3.5}}, "log10 of the rate per second of the lowest hop found at charge +2 (the vacancy moves), at 400 °C": {"sites": 19, "mean": {"r²SCAN": 7.7, "HSE06": 7.5, "DD-PBE0": 7.5, "HISS": 7.0, "HSE06, relaxed": 7.4}, "standard_deviation": {"r²SCAN": 2.4, "HSE06": 2.6, "DD-PBE0": 2.6, "HISS": 3.1, "HSE06, relaxed": 2.7}}, "the barrier of the lowest hop found at charge 0 (the vacancy moves), in eV": {"sites": 5, "mean": {"DD-PBE0": 2.33}, "standard_deviation": {"DD-PBE0": 0.37}, "least": {"DD-PBE0": 1.73}, "most": {"DD-PBE0": 2.67}, "note": "In r²SCAN the defect would probably ionise first at 5 of them, and the hop is shallow at 5 of them, where a larger cell would probably lower its barrier."}, "log10 of the rate per second of the lowest hop found at charge 0 (the vacancy moves), at 100 °C": {"sites": 5, "mean": {"DD-PBE0": -17.8}, "standard_deviation": {"DD-PBE0": 5.1}}, "log10 of the rate per second of the lowest hop found at charge 0 (the vacancy moves), at 250 °C": {"sites": 5, "mean": {"DD-PBE0": -8.8}, "standard_deviation": {"DD-PBE0": 3.6}}, "log10 of the rate per second of the lowest hop found at charge 0 (the vacancy moves), at 400 °C": {"sites": 5, "mean": {"DD-PBE0": -3.8}, "standard_deviation": {"DD-PBE0": 2.8}}}